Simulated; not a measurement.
{"title": "C in place of Si, by its depth in Cl-covered Si(110)", "sort": "surface segregation", "process": "epitaxy on Si from the vapour, or its doping, pretreatment or contamination", "equation": "C (deep) + Si (shallow) → C (shallow) + Si (deep)", "surface": "Cl-covered Si(110): unreconstructed. Each dangling bond bears Cl. That layer is crowded, so taking an atom from it also relieves strain.", "series": [{"series": "surface segregation, as the face changes (dopant: C; crystal: Si; cover: Cl)", "what_changes": "the face", "here": "(110)"}, {"series": "surface segregation, as the cover changes (dopant: C; crystal: Si; face: (110))", "what_changes": "the cover", "here": "Cl"}, {"series": "surface segregation, as the dopant changes (crystal: Si; face: (110); cover: Cl)", "what_changes": "the dopant", "here": "C"}, {"series": "surface segregation, as the crystal changes (dopant: C; face: (110); cover: Cl)", "what_changes": "the crystal", "here": "Si"}], "method": {"slab": "The slab has 9 atomic layers, and was built at the bulk's r²SCAN+rVV10 lattice constants. Its lowest layer is held, as is the underside's ending of H. The top's reconstruction and cover were chosen, and weren't tested against others. The dopant was relaxed from the lattice's sites. No other form, such as an interstitial, was searched for. For this record DFT relaxed all but the 24 held atoms of the slab's 132 (Si₁₀₇CH₁₂Cl₁₂), in a periodic cell of 11.53 by 10.87 Å at 90° (1.25 nm²) that is 30 Å high.", "dft": "Plane-wave PAW DFT in our DFT code, with a cutoff of 510 eV (around which the plane waves fade out), a 2×2 mesh of k-points shifted from Γ by 0.5 and 0.5 of a step, Gaussian smearing of 0.02 eV and a dipole correction. Structures were converged on r²SCAN+rVV10's own forces, to 0.03 eV/Å unless a doubt says otherwise, by our optimiser, in which a learned potential only chooses the next point. Each energy is then a single point with a search for lower electronic states, magnetic ones included. The values in HSE06-D3(BJ), rev-vdW-DF2, RPBE and ωB97M-V are such single points on r²SCAN+rVV10's structures, and not those methods' own minima or saddles. RPBE has no dispersion term, so can put a state that dispersion binds, as it does a large adsorbed molecule, far too high.", "search": "Each slab was relaxed by DFT from the built lattice, with no search for rebuilt forms, so a lower form may exist."}, "known_errors": ["This sort of step missed our check against measurements. Against 6 measured segregation enthalpies on Si(001) and Ge(001), r²SCAN+rVV10 was off by 0.29 eV on average (53% of their mean size), and too low in 4. On the same structures the error was 0.30 eV (53%) in HSE06-D3(BJ), 0.26 eV (47%) in rev-vdW-DF2, 0.28 eV (51%) in RPBE. Of 9 differences over 0.3 eV between those cases, r²SCAN+rVV10 had the right sign in 8, and was off by 0.39 eV (72%) on average. The references are all one laboratory's, from growth that may not have reached equilibrium, and no compound was checked.", "On our structures, mostly of non-metals, VASP's single points repeated 133 of r²SCAN+rVV10's barriers to 0.008 eV on average (1% of their mean size), and 159 reaction energies to 0.012 eV (1%). A finer k-mesh moved such values by under 0.01 eV on average (under 1%), and by 0.17 eV at most.", "Segregation energies can depend more on the k-mesh than that average, where the dopant gives a carrier. A dopant can also give its carrier to the surface's own states, and its energy then needn't have levelled off by the deep reference's layer.", "Energies are electronic ones, extrapolated to no smearing, with no zero-point, thermal or entropy terms and no spin–orbit coupling. They hold for this slab and coverage, and the slab's size wasn't varied for this case."], "values": [{"quantity": "segregation energy to the top atomic layer", "definition": "The neutral slab's energy with the C atom there, less that with it in the sixth atomic layer, so it's negative where the shallower site is favoured. There is one C atom to 125 Å² of the face, so neither state is the dilute bulk's. In a covered site the C atom starts bonded to that site's Cl.", "eV": {"r²SCAN+rVV10": -0.14, "HSE06-D3(BJ)": -0.21, "rev-vdW-DF2": -0.13, "RPBE": -0.21, "ωB97M-V": -0.11}, "agreement": "The slab's 4 methods with dispersion agree on the sign, and span 0.10 eV, or 71% of r²SCAN+rVV10's value. RPBE, without dispersion, has the same sign as r²SCAN+rVV10."}, {"quantity": "segregation energy to the second atomic layer", "definition": "As for the value before, at this site.", "eV": {"r²SCAN+rVV10": -0.74, "HSE06-D3(BJ)": -0.78, "rev-vdW-DF2": -0.69, "RPBE": -0.67, "ωB97M-V": -0.8}, "agreement": "The slab's 4 methods with dispersion agree on the sign, and span 0.11 eV, or 15% of r²SCAN+rVV10's value. RPBE, without dispersion, has the same sign as r²SCAN+rVV10."}, {"quantity": "segregation energy to the third atomic layer", "definition": "As for the value before, at this site.", "eV": {"r²SCAN+rVV10": -0.22, "HSE06-D3(BJ)": -0.23, "rev-vdW-DF2": -0.22, "RPBE": -0.21, "ωB97M-V": -0.23}, "agreement": "The slab's 4 methods with dispersion agree on the sign, and span 0.01 eV, or 5% of r²SCAN+rVV10's value. RPBE, without dispersion, has the same sign as r²SCAN+rVV10."}, {"quantity": "segregation energy to the fourth atomic layer", "definition": "As for the value before, at this site.", "eV": {"r²SCAN+rVV10": -0.09, "HSE06-D3(BJ)": -0.09, "rev-vdW-DF2": -0.09, "RPBE": -0.09, "ωB97M-V": -0.09}, "agreement": "The slab's 4 methods with dispersion agree on the sign, and span 0.00 eV. RPBE, without dispersion, has the same sign as r²SCAN+rVV10."}], "states": {"about": "All of these are r²SCAN+rVV10's, unless a key names another method. An atom's number is its place in the cell, and a bonded neighbour is any atom within about 1.3 times the sum of the covalent radii, which at a saddle can be a mere contact. Bader's charges are left out where their basins were doubtful, and on a slab with covalent bonds between like atoms, where their signs can mislead. Löwdin's are on another scale, and are too positive by the electrons that their orbitals miss, as their mean shows. A slab's gap and edges are those of the whole thin slab at its k-points, surface states and underside included, so they aren't the material's own. Those points omit Γ, so they can overstate even the slab's gap, and serve only to compare states. The dipole is the whole cell's, and is positive where its positive end is on top.", "each": [{"state": "C in the top atomic layer", "formula": "Si₁₀₇CH₁₂Cl₁₂", "forms_relaxed_by_dft": 1, "bonded_neighbours_Å": {"C5": "Cl131 1.83, Si17 1.93, Si3 1.95, Si2 1.95"}, "loewdin_charges_e": {"C5": -0.63, "mean of all atoms": 0.04}, "gap_eV": {"r²SCAN+rVV10": 1.52, "HSE06-D3(BJ)": 1.93}, "band_edges_from_the_vacuum_eV": {"r²SCAN+rVV10": {"highest_filled": -6.22, "lowest_empty": -4.7}, "HSE06-D3(BJ)": {"highest_filled": -6.53, "lowest_empty": -4.6}}, "dipole_e_Å": -0.83, "positions_Å": "Si2 4.11 1.63 22.36; Si3 7.42 1.63 22.36; C5 5.77 2.65 22.14; Si17 5.77 3.89 20.66; Cl131 5.77 3.81 23.55"}, {"state": "C in the second atomic layer", "formula": "Si₁₀₇CH₁₂Cl₁₂", "forms_relaxed_by_dft": 1, "bonded_neighbours_Å": {"C17": "Si5 1.92, Si29 1.97, Si20 2.00, Si21 2.00"}, "loewdin_charges_e": {"C17": -0.82, "mean of all atoms": 0.04}, "gap_eV": {"r²SCAN+rVV10": 1.51, "HSE06-D3(BJ)": 1.91}, "band_edges_from_the_vacuum_eV": {"r²SCAN+rVV10": {"highest_filled": -6.27, "lowest_empty": -4.76}, "HSE06-D3(BJ)": {"highest_filled": -6.59, "lowest_empty": -4.67}}, "dipole_e_Å": -0.86, "positions_Å": "Si5 5.77 2.89 21.97; C17 5.77 4.09 20.47; Si20 4.12 5.22 20.61; Si21 7.42 5.22 20.61; Si29 5.77 2.92 18.89"}, {"state": "C in the third atomic layer", "formula": "Si₁₀₇CH₁₂Cl₁₂", "forms_relaxed_by_dft": 1, "bonded_neighbours_Å": {"C29": "Si17 1.97, Si41 1.98, Si26 2.01, Si27 2.01"}, "loewdin_charges_e": {"C29": -0.79, "mean of all atoms": 0.04}, "gap_eV": {"r²SCAN+rVV10": 1.5, "HSE06-D3(BJ)": 1.91}, "band_edges_from_the_vacuum_eV": {"r²SCAN+rVV10": {"highest_filled": -6.27, "lowest_empty": -4.77}, "HSE06-D3(BJ)": {"highest_filled": -6.59, "lowest_empty": -4.67}}, "dipole_e_Å": -0.85, "positions_Å": "Si17 5.77 3.90 20.20; Si26 4.11 1.57 18.69; Si27 7.42 1.57 18.69; C29 5.77 2.72 18.62; Si41 5.77 3.88 17.01"}, {"state": "C in the fourth atomic layer", "formula": "Si₁₀₇CH₁₂Cl₁₂", "forms_relaxed_by_dft": 1, "bonded_neighbours_Å": {"C41": "Si29 1.99, Si53 2.00, Si45 2.02, Si44 2.02"}, "loewdin_charges_e": {"C41": -0.78, "mean of all atoms": 0.04}, "gap_eV": {"r²SCAN+rVV10": 1.48, "HSE06-D3(BJ)": 1.9}, "band_edges_from_the_vacuum_eV": {"r²SCAN+rVV10": {"highest_filled": -6.28, "lowest_empty": -4.8}, "HSE06-D3(BJ)": {"highest_filled": -6.6, "lowest_empty": -4.7}}, "dipole_e_Å": -0.86, "positions_Å": "Si29 5.77 2.91 18.34; C41 5.77 4.07 16.73; Si44 4.11 5.23 16.78; Si45 7.42 5.23 16.78; Si53 5.77 2.91 15.11"}, {"state": "C in the sixth atomic layer", "formula": "Si₁₀₇CH₁₂Cl₁₂", "forms_relaxed_by_dft": 1, "bonded_neighbours_Å": {"C65": "Si53 2.00, Si77 2.01, Si68 2.02, Si69 2.02"}, "loewdin_charges_e": {"C65": -0.77, "mean of all atoms": 0.04}, "gap_eV": {"r²SCAN+rVV10": 1.48, "HSE06-D3(BJ)": 1.9}, "band_edges_from_the_vacuum_eV": {"r²SCAN+rVV10": {"highest_filled": -6.28, "lowest_empty": -4.79}, "HSE06-D3(BJ)": {"highest_filled": -6.59, "lowest_empty": -4.69}}, "dipole_e_Å": -0.86, "positions_Å": "Si53 5.77 2.91 14.54; C65 5.77 4.07 12.90; Si68 4.11 5.23 12.92; Si69 7.42 5.23 12.92; Si77 5.77 2.90 11.27"}]}, "run_times": ["r²SCAN+rVV10 relaxation in our DFT code, with the learned potential PET-MAD choosing the steps, 5 runs (132 atoms): 97 to 219 s each on 16 vCPUs (AMD EPYC, Intel Xeon).", "r²SCAN+rVV10 single point in our DFT code, with a search for lower electronic states, 5 runs (132 atoms): 112 to 265 s each on 16 vCPUs (AMD EPYC, Intel Xeon).", "rev-vdW-DF2 single point in our DFT code, with a search for lower electronic states, 5 runs (132 atoms): 70 to 285 s each on 16 vCPUs (AMD EPYC, Intel Xeon, Intel Xeon 6975P-C).", "RPBE single point in our DFT code, with a search for lower electronic states, 5 runs (132 atoms): 49 to 180 s each on 16 vCPUs (AMD EPYC, Intel Xeon).", "HSE06-D3(BJ) single point in our DFT code, with a search for lower electronic states, 5 runs (132 atoms): 535 to 927 s each on 16 vCPUs (AMD EPYC, AMD EPYC 9R45, Intel Xeon).", "ωB97M-V single point in our DFT code, with a search for lower electronic states, 5 runs (132 atoms): 1,951 to 5,736 s each on 16 vCPUs (AMD EPYC, AMD EPYC 9R45, Intel Xeon, Intel Xeon 6975P-C, Intel Xeon Platinum 8259CL)."]}